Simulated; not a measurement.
{"fragment": "PCH3", "formula": "PCH3", "face": "θ-CuAl₂(101)", "about": "Part of a network of reactions for the thermal atomic layer deposition of CuAl2 on itself. The slab was cut from the crystal at rev-vdW-DF2's lattice (a = 6.044, c = 4.870 Å), and is 6.3 Å thick, with its lowest 42% of atoms held and Al and Cu outermost. In rev-vdW-DF2 its surface energy is 20% above that of the lowest face that was tried, (001), at chemical potentials midway between those of the film's equilibria with its two neighbouring solids. In rev-vdW-DF2's tests of this slab with Cl, CO and an adatom, a finer k-mesh than the energies' moved an energy of adsorption by up to 0.03 eV (2.5%), a wider cell (where the site was the same) by 0.01 eV (1.1%), and more held layers by 0.11 eV (10.4%), where the percentages are of those energies' mean size. By rev-vdW-DF2's static energies this ending would take up more Al even at the film's Al-poor limit, so a lone fragment here binds to a face that would probably be partly covered. The film is taken to be this form of the crystal, though it may grow in another, or be amorphous.", "method": "Plane-wave PAW DFT. rev-vdW-DF2 made the structures and vibrations, from starts that learned potentials proposed, and r²SCAN+rVV10, optB88-vdW and RPBE are single points on those structures. optB88-vdW is close kin to rev-vdW-DF2, so their agreement shows little, and RPBE has no dispersion, so it binds large fragments too weakly. A star marks what is adsorbed. Each fragment is alone in its cell on a clean face, where a film that grows is crowded and rough. Energies are electronic, with no zero-point energy unless they say so. The slab is Al48Cu24, with its lowest 30 atoms held, in a cell of 1.41 nm² by 22.5 Å, with a dipole correction. Its k-mesh is 2×2 shifted for structures and 3×3 shifted for energies, which are extrapolated from a Gaussian smearing of 0.2 eV. Each energy had a search for lower electronic states. rev-vdW-DF2's also tested for a magnet, and the other methods have spin only where it found one. Free molecules and solids were relaxed in rev-vdW-DF2 too, in cells and meshes of their own, and each method has one cutoff for them and the slab. Atoms count as bonded within 1.22 times the sum of their covalent radii plus 0.1 Å, and hollows of different stacking aren't told apart. Wavenumbers are with the slab held still, so by the reduced mass the stretch of a bond to one of its atoms is too low, by up to about half where that atom is much the lighter.", "search": "The learned potential PET-MAD relaxed 40 starts, which were made by docking it at random sites. It then tried 16 changes to the lowest. Another learned potential relaxed 96 more starts. DFT relaxed 5 of the proposed structures.", "known_errors": ["Against 9 binding energies of H, O and small molecules on Ru, Rh and Ir, derived from measurements, the mean absolute error was 0.33 eV (29% of the mean size) in rev-vdW-DF2, 0.49 (43%) in r²SCAN+rVV10, 0.33 (29%) in optB88-vdW and 0.29 (25%) in RPBE. In rev-vdW-DF2, all of them were too strong. RPBE's error is mostly that of NH₃ and two alkanes, which it binds too weakly or not at all. In rev-vdW-DF2, 7 differences between them of over 0.2 eV (0.61 on average) were 25% off, and 100% had the right sign. So rev-vdW-DF2 missed our pass mark (0.2 eV and 25%, with differences under 50% off and 85% right in sign). Trends between faces are barely tested. No measured case had a halogen, a precursor or a large ligand, or was on Mo or a compound.", "A random 75 early fragments were searched again, about three times as hard and from another seed. In rev-vdW-DF2 that found a state over 0.1 eV lower (3% of a mean formation energy) in 6 of them, by at most 0.8 eV. The larger ones among them had had about 50 to 65 starts on PET-MAD, where later ones have 112."], "formation_energy_eV": {"reaction": "CH4(g) + PH3(g) → PCH3* + 2 H2(g)", "rev-vdW-DF2": -0.38, "r²SCAN+rVV10": -0.44, "optB88-vdW": -0.39, "RPBE": 0.15, "range": "0.59 eV, 174% of their mean size (0.06 eV without RPBE)", "signs": "differ, but only by RPBE's"}, "in_rev-vdW-DF2": {"bonded": "P to 2 Al and 1 Cu", "bonds_to_the_slab_Å": {"P5–Cu(s)": [2.3], "P5–Al(s)": [2.32, 2.4]}, "own_bonds_Å": {"C1–H2": 1.1, "C1–H3": 1.1, "C1–H4": 1.1, "C1–P5": 1.86}, "bader_charge_e": -1.04, "bader_charges_e": {"C1": -0.44, "H2": 0.03, "H3": 0.04, "H4": 0.03, "P5": -0.7}, "work_function_eV": {"clean": 4.6, "with_it": 4.29}, "d_band_centre_of_the_bonded_atoms_when_clean_eV": -3.3, "largest_move_of_a_slab_atom_Å": 0.23, "wavenumbers_cm-1": "74 88 99 174 241 289 676 832 842 1250 1402 1407 2949 3032 3042", "poses_and_their_eV_above_it_on_the_structures_mesh": [["P to 2 Al and 1 Cu", 0.0], ["P to 3 Al and 1 Cu", 0.02], ["P to 2 Al and 1 Cu", 0.12]], "structure_Å": "C1 0.00 0.00 3.05; H2 0.79 -0.75 3.18; H3 -0.97 -0.45 3.30; H4 0.19 0.85 3.72; P5 0.00 0.57 1.28; Al(s) 1.63 0.68 -0.48; Cu(s) -0.40 -1.09 -0.26; Al(s) -1.76 1.30 -0.03"}, "run_times": ["a search for a fragment's poses with the learned potential PET-MAD (77 atoms): 118 s on 16 vCPUs (AMD EPYC).", "relaxations with a learned potential, and not DFT (77 atoms): 15 s on one shared H100.", "rev-vdW-DF2 relaxation of a slab, 6 runs (72 to 77 atoms): 53 to 181 s each on 16 vCPUs (AMD EPYC, Intel Xeon).", "rev-vdW-DF2 single point on a slab, with a search for lower electronic states, 4 runs (72 to 77 atoms): 18 to 641 s each on 16 vCPUs (AMD EPYC, Intel Xeon).", "r²SCAN+rVV10 single point on a slab, with a search for lower electronic states, 2 runs (72 to 77 atoms): 152 to 234 s each on 16 vCPUs (Intel Xeon).", "optB88-vdW single point on a slab, with a search for lower electronic states, 2 runs (72 to 77 atoms): 28 to 33 s each on 16 vCPUs (AMD EPYC).", "RPBE single point on a slab, with a search for lower electronic states, 2 runs (72 to 77 atoms): 21 to 29 s each on 16 vCPUs (AMD EPYC).", "rev-vdW-DF2 force constants of an adsorbate by finite differences in the DFT code (77 atoms): 566 s on 16 vCPUs (Intel Xeon)."]}